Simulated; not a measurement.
{"material": "amorphous Zr₇₀Al₁₂Nb₁₀Si₈ oxide", "family": "optical oxide films and glasses", "design": {"base": "Zr", "second": "Nb", "second_percent": 10, "third": "Al", "third_percent": 12, "fourth": "Si", "fourth_percent": 8}, "nominal_atomic_percent": {"Al": 4.01, "Nb": 3.34, "O": 66.56, "Si": 2.68, "Zr": 23.41}, "method": "The learned potential PET-MAD-S 1.6 cooled 6 melts of about 99 atoms (starting temperature 3200 to 3900 K) at 71 to 86 K/ps, with its pressure corrected to DFT's, to 45% of their starting temperature, and then to 300 K in a few ps. r²SCAN+rVV10 then relaxed each glass's atoms and volume at 0 K. Springs kept the hot anions from pairing. So fast a quench leaves more disorder than a real glass has, and the composition may really crystallise or unmix. VASP then calculated the cells in r²SCAN+rVV10 at one k-point, without spin. A cell counts as relaxed if no force is over 0.15 eV/Å. A learned potential proposes how the ions follow a strain or a field, and directions in which it slides are pinned. That can leave one cell's modulus a fifth too high. The moduli are Voigt's averages, an upper bound. Neighbours are counted within 1.32 times the cation's usual distance to its three nearest anions, and their means are over the cations. The mean bond length averages each kind of bond's median. The formation energy is from the elements' crystals and molecules, whose runs had their own cutoff and k-meshes, with no correction. The electrons' responses are plain r²SCAN's. The spectrum is of independent electrons on a finer mesh, with the empty bands raised by HSE06's shift. Tauc's line is fitted where α is 30,000 to 200,000 per cm, and no gap is given where it ends well below the cells' lowest transitions. The index is at 633 nm, from ε∞ in a finite field, with that spectrum's dispersion.", "check_against_measurements": {"summary": "Against measurements on dense films and bulk glasses of oxides and oxynitrides, this method's mean error, and its root-mean-square error in a change, were: density 1% low and 5% (45 cases); Young's modulus 18% low and 21% (29 cases); index 1% high and 3% (34 cases); dielectric constant κ 3% low and 37% (76 cases); Tauc gap 13% low and 23% (31 cases, and 1 with no value). Over amorphous materials of all sorts, they were 1% high and 2% for 50 bond lengths, and 1% high and 13% for 53 coordination numbers. No formation energy or thermal conductivity was compared.", "properties": {"density": {"bar": "met", "least_change_taken_as_resolved": "12%"}, "Young's modulus": {"bar": "missed, with an error in a change of 21% (23% among films), against a bar of 11% and 64% for predicting no change", "least_change_taken_as_resolved": "26%"}, "refractive index": {"bar": "missed, with an error in a change of 4.1% among films, against a bar of 3.5% and 19% for predicting no change", "least_change_taken_as_resolved": "7%"}, "dielectric constant κ": {"bar": "missed, with an error in a change of 37% (45% among films), against a bar of 15% and 90% for predicting no change", "least_change_taken_as_resolved": "57%"}, "Tauc gap": {"bar": "missed, with an error in a change of 23%, against a bar of 9% and 39% for predicting no change", "least_change_taken_as_resolved": "26%"}, "mean bond length": {"bar": "missed, with an error in a change of 2.7% among films, against a bar of 2% and 22% for predicting no change", "least_change_taken_as_resolved": "4%"}, "mean coordination number": {"bar": "missed, with an error in a change of 13% (15% among films), against a bar of 10% and 69% for predicting no change", "least_change_taken_as_resolved": "17%"}}}, "known_limit": "In the comparison with measurements, five of nine films with much La or Zr had a calculated κ of 1.6 to 1.8 times the measured one, though two of LaLuO₃ had a third too little. So a rise in κ that comes from adding either may not be real.", "density_g_per_cm3": {"mean": 5.002, "standard_error": 0.042, "cells": 6}, "youngs_modulus_gpa": {"mean": 125.662, "standard_error": 3.63, "cells": 6}, "refractive_index": {"mean": 2.116, "standard_error": 0.012, "cells": 4}, "static_dielectric_constant": {"mean": 20.696, "standard_error": 1.151, "cells": 4}, "tauc_gap_ev": {"mean": 4.64, "standard_error": 0.138, "cells": 4}, "mean_coordination": {"mean": 5.98, "standard_error": 0.034, "cells": 6}, "mean_bond_length_angstrom": {"mean": 2.062, "standard_error": 0.003, "cells": 6}, "formation_energy_ev_per_atom": {"mean": -3.455, "standard_error": 0.006, "cells": 6}, "reuss_lower_bound_on_youngs_modulus_gpa": 114.393, "neighbours": {"Al": {"O": {"number": 4.5, "median_distance_angstrom": 1.807}}, "Nb": {"O": {"number": 5.75, "median_distance_angstrom": 1.985}}, "O": {"Al": {"number": 0.273, "median_distance_angstrom": 1.807}, "Nb": {"number": 0.29, "median_distance_angstrom": 1.985}, "Si": {"number": 0.162, "median_distance_angstrom": 1.636}, "Zr": {"number": 2.28, "median_distance_angstrom": 2.132}}, "Si": {"O": {"number": 4.0, "median_distance_angstrom": 1.636}}, "Zr": {"O": {"number": 6.496, "median_distance_angstrom": 2.132}}}, "spectrum": {"note": "Near and below the gap it includes the defect states that so fast a quench leaves.", "photon_energy_ev": [3.6, 4.1, 4.6, 5.1, 5.6, 6.1, 6.6, 7.1, 7.6], "epsilon_2": [0.0, 0.001, 0.045, 0.28, 0.997, 2.149, 3.524, 4.653, 5.106]}, "notes_on_the_results": {"remarks": ["HSE06's highest filled and lowest empty levels at Γ, which may be a defect's, lie 4.80, 4.76, 4.06, 4.81 eV apart in the cells. It puts the six levels on each side of the gap 1.12 eV further apart, on average, than r²SCAN does.", "Tauc's line is fitted to the cells' mean r²SCAN spectrum of independent electrons, raised by that much, where α is 30,000 to 200,000 cm⁻¹. α first reaches 10,000 cm⁻¹ at 4.80 eV and 100,000 cm⁻¹ at 5.60 eV.", "The cells' own indices are 2.103, 2.137, 2.134, 2.089, and those cells' mean density is 5.012 g/cm³."]}, "run_times": ["melt and quench on the learned potential PET-MAD-S 1.6 (with VASP's single points, to correct its pressure), 6 runs (96 to 102 atoms): 6,523 to 7,378 s each on 4 vCPUs (AMD EPYC).", "r²SCAN+rVV10 relaxation in VASP, 6 runs (96 to 102 atoms): 404 to 1,354 s each on 16 vCPUs (AMD EPYC).", "r²SCAN response to a field in VASP, 4 runs (96 to 102 atoms): 1,403 to 3,490 s each on 16 vCPUs (AMD EPYC).", "r²SCAN+rVV10 force constants in VASP, 4 runs (96 to 102 atoms): 505 to 749 s each on 16 vCPUs (AMD EPYC).", "r²SCAN+rVV10 elastic constants in VASP, 6 runs (96 to 102 atoms): 767 to 1,900 s each on 16 vCPUs (AMD EPYC).", "HSE06 levels in VASP, 4 runs (96 to 102 atoms): 165 to 332 s each on 16 vCPUs (AMD EPYC, Intel Xeon).", "r²SCAN optical spectrum in VASP, 4 runs (96 to 102 atoms): 548 to 1,302 s each on 16 vCPUs (AMD EPYC, Intel Xeon)."]}